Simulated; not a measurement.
{"title": "On fluorinated wurtzite ZnO(10-10), with 11.9 F per nm², SnCl₂ hands one Cl to one Zn atom, and leaves with one of the surface's halogen atoms", "sort": "barrier of a ligand exchange", "process": "A model of a step in thermal atomic layer etching. Materials and reagents are varied systematically, so this pair needn't be a known or workable etch.", "equation": "F* + SnCl₂ → Cl* + SnFCl", "notation": "A star marks what is bound to the surface. Each gas is the one written molecule, though some would condense or form dimers, as those of Al and Ga do strongly.", "surface": "fluorinated wurtzite ZnO(10-10), with 11.9 F per nm². The reacting atom is one of the top Zn atoms, chosen for its bonds to F. It starts with 4 F and 1 O as neighbours, of which no F is terminal. Only paths that hand the ligand to that atom were searched.", "series": [{"series": "On fluorides and fluorinated surfaces, SnCl₂ hands one Cl to a metal atom, and leaves with one of the surface's halogen atoms", "what_changes": "the surface", "here": "fluorinated wurtzite ZnO(10-10), with 11.9 F per nm²"}, {"series": "On fluorinated wurtzite ZnO(10-10), with 11.9 F per nm², a reagent hands one Cl to one Zn atom, and leaves with one of the surface's halogen atoms", "what_changes": "the reagent", "here": "SnCl₂"}], "method": {"slab": "The slab was cut from the bulk crystal, with 4 bilayers, of which the lowest 2 are held. Some of the top layer's O were each exchanged for two F, at places that were sought with the learned potential PET-MAD and ranked in r²SCAN+rVV10. That layer is an oxyfluoride, with about a quarter of the F below the surface. Its back has the same ending, which is held too. For this record DFT relaxed all but the 72 held atoms of the slab's 144 (Zn₆₄O₄₈F₃₂), in a periodic cell of 12.23 by 12.23 Å at 116° (1.34 nm²) that is 30 Å high.", "dft": "Plane-wave PAW DFT, with a cutoff of 570 eV (around which the plane waves fade out), the Γ point alone, Gaussian smearing of 0.02 eV and a dipole correction. Each gas is one molecule in a box, at the same cutoff. Structures were converged on r²SCAN+rVV10's own forces, to 0.03 eV/Å unless a doubt says otherwise, by our optimiser, in which a learned potential only chooses the next point. Each energy is then a single point with a search for lower electronic states, magnetic ones included. The values in HSE06-D3(BJ), rev-vdW-DF2, RPBE and ωB97M-V are such single points on r²SCAN+rVV10's structures, and not those methods' own minima or saddles. RPBE has no dispersion term, so can put a state that dispersion binds, as it does a large adsorbed molecule, far too high.", "search": "Paths were searched with the potential PET-MAD (PET-MAD-S 1.6, learned from r²SCAN without spin), with D3(BJ) added. From 32 choices of reacting atoms it relaxed 319 poses with the bonds half made, tried to climb from 59 of them to saddles, and drove the bonds from 30 other starts, and found 24 paths, repeats included. The choices were of these sorts: Sn goes to a bridging F of the same Zn atom; Sn goes to a bridging F that isn't bonded to that Zn atom. 7 of the lowest paths were then tried in the DFT run that was kept. The record gives one that runs downhill from the gas if there is one, and otherwise the lowest, preferring those without side reactions. A lower path, or another reaction altogether, may exist. Any barrier between the gas and the path's start wasn't searched for in DFT. Where a path's products lie above its saddle, it was ranked mostly by their energy in the potential. The potential also searched for deeper bound states, from about 30 starts in which the ligand had already passed.", "zero_point_terms": "They are harmonic, from the vibrations of 10 atoms at and around the reacting bonds, with all the others held.", "warnings": "The optimiser's points go through the program's interface for dynamics, which can warn of a trajectory's energy whenever the search jumps to an unrelated structure. A real change of electronic state at a given structure shows against its single point, and is then listed as a doubt."}, "known_errors": ["This sort missed our check against the temperatures at which chlorosilanes begin to exchange Cl for F on fluoride powders, which tests only an order. Over 14 cases, the path's highest point over the free reagent in r²SCAN+rVV10 put 16 of 22 like pairs (73%) in the measured order, where the mark was 75% and chance gives 50%. No other reagent or sort of surface was tested. Si(CH₃)₄, which doesn't react, lay above SiCl₄ on 5 of the 5 fluorides that have both values, where the mark was 5 of 6. No single step's measured barrier was found.", "A search with twice the effort and another seed led DFT to a highest saddle or a product over 0.1 eV lower in 8 of 28 repeated cases (by up to 1.19 eV), and to another sort of outcome in 3. On bare oxides alone, it found a lower one in 4 of 7. A finer k-mesh changed 14 cases' energies by 0.003 eV on average (0.4% of their mean size), and by at most 0.01.", "Molecules and crystals passed our check of the changes between like cases, against measured or tabulated enthalpies, which include the vibrations that these energies lack. r²SCAN+rVV10's mean errors, with their shares of the enthalpies' mean size, were 0.17 eV (5%) for 19 sublimations of halides, 0.10 eV (9%) for 13 gaseous dimers and adducts, 0.31 eV (33%) for 9 gas reactions that each exchange two to four F for Cl (half of it from InF₃ alone) and 0.33 eV (35%) for 4 reactions that form gaseous acetylacetonates. In the first two groups its values mostly lie above the enthalpies. On r²SCAN+rVV10's structures the four shares were 4, 8, 50 and 52% in HSE06-D3(BJ); 11, 10, 39 and 46% in rev-vdW-DF2; 43, 42, 41 and 53% in RPBE; 4, 5, 35 and 24% in ωB97M-V.", "Energies are electronic ones, extrapolated to no smearing, with no zero-point, thermal or entropy terms and no spin–orbit coupling. They hold for this slab and coverage, and the slab's size wasn't varied for this case."], "doubts": ["Some of these results are doubtful; see the notes after them."], "reacting_bonds": {"site_and_mechanism": "Sn goes to a bridging F of the same Zn atom", "bonds_to_form": ["Cl147–Zn131", "Sn145–F139"], "bonds_to_break": ["Sn145–Cl147"], "bonds_free_to_break_or_stay": ["F139–Zn131"]}, "outcome": "No barrier was found along this path. DFT followed it downhill to the reacted state. It starts 1.49 eV below the reactants apart, with the gas's nearest atom 2.1 Å from one of the surface's. That took a rough scan of the bonds' lengths out of a shallow minimum, which rose by no more than 0.01 eV. This path's largest rise is from the path's end to the products apart. Off this path, a larger rise is the leaving molecule's desorption (with any later settling of the surface), after the exchange, from the most strongly bound state that a separate search found.", "values": [{"quantity": "barrier from the path's start to its end", "definition": "No saddle was found, in r²SCAN+rVV10. The other methods didn't test that.", "eV": {"r²SCAN+rVV10": 0.0}}, {"quantity": "largest rise", "definition": "Each method's own largest rise from one state to a later one, between the reactants and the products, among the path's states that it calculated. In r²SCAN+rVV10 it's from the path's end to the products apart.", "eV": {"r²SCAN+rVV10": 1.6, "HSE06-D3(BJ)": 1.44, "rev-vdW-DF2": 1.2, "RPBE": 0.21, "ωB97M-V": 1.54}, "agreement": "The slab's 4 methods with dispersion span 0.40 eV, or 25% of r²SCAN+rVV10's value.", "zero_point_term_to_add_eV": {"r²SCAN+rVV10": -0.03}}, {"quantity": "adsorption energy", "definition": "The energy of the path's start less that of the reactants apart. It's negative where the gas binds. That state is a chemically bound adduct, with Sn145–F139 formed. Only places near the reacting sites were searched.", "eV": {"r²SCAN+rVV10": -1.49, "HSE06-D3(BJ)": -1.37, "rev-vdW-DF2": -1.1, "RPBE": 0.09, "ωB97M-V": -1.41}, "agreement": "The slab's 4 methods with dispersion agree on the sign, and span 0.39 eV, or 26% of r²SCAN+rVV10's value. RPBE, without dispersion, has the opposite sign to r²SCAN+rVV10.", "zero_point_term_to_add_eV": {"r²SCAN+rVV10": 0.02}}, {"quantity": "reaction energy", "definition": "The energy of the products apart less that of the reactants apart. It's negative where the step releases energy. The surface after was relaxed from this path's end, and may not be in its lowest form.", "eV": {"r²SCAN+rVV10": -0.34, "HSE06-D3(BJ)": -0.36, "rev-vdW-DF2": -0.32, "RPBE": -0.14, "ωB97M-V": -0.33}, "agreement": "The slab's 4 methods with dispersion agree on the sign, and span 0.04 eV, or 12% of r²SCAN+rVV10's value. RPBE, without dispersion, has the same sign as r²SCAN+rVV10.", "zero_point_term_to_add_eV": {"r²SCAN+rVV10": 0.0}}, {"quantity": "reaction energy before anything leaves", "definition": "The energy of the path's end less that of the reactants apart.", "eV": {"r²SCAN+rVV10": -1.94, "HSE06-D3(BJ)": -1.79, "rev-vdW-DF2": -1.52, "RPBE": -0.35, "ωB97M-V": -1.87}, "agreement": "The slab's 4 methods with dispersion agree on the sign, and span 0.42 eV, or 22% of r²SCAN+rVV10's value. RPBE, without dispersion, has the same sign as r²SCAN+rVV10.", "zero_point_term_to_add_eV": {"r²SCAN+rVV10": 0.03}}, {"quantity": "desorption energy of what leaves", "definition": "The energy of the products apart less that of the path's end. It includes the surface's relaxation afterwards, and no barrier to it was searched for.", "eV": {"r²SCAN+rVV10": 1.6, "HSE06-D3(BJ)": 1.44, "rev-vdW-DF2": 1.2, "RPBE": 0.21, "ωB97M-V": 1.54}, "agreement": "The slab's 4 methods with dispersion agree on the sign, and span 0.40 eV, or 25% of r²SCAN+rVV10's value. RPBE, without dispersion, has the same sign as r²SCAN+rVV10.", "zero_point_term_to_add_eV": {"r²SCAN+rVV10": -0.03}}, {"quantity": "energy of the deepest bound state that a separate search found", "definition": "From the reactants apart. The potential proposed it, and DFT relaxed it. The way into it wasn't calculated. In it the exchange is done, and the molecule that is to leave is still adsorbed. It has the bonds O127–Sn145 2.18, Zn130–Cl147 2.49, Zn131–Cl146 2.25, Zn136–F139 1.97, Zn136–Cl146 2.28, F139–Sn145 2.15, F142–Sn145 2.49 and Sn145–Cl147 2.51 Å. Zn136 has moved 1.1 Å.", "eV": {"r²SCAN+rVV10": -2.14, "HSE06-D3(BJ)": -1.94, "rev-vdW-DF2": -1.68, "RPBE": -0.35, "ωB97M-V": -2.07}, "agreement": "The slab's 4 methods with dispersion agree on the sign, and span 0.46 eV, or 21% of r²SCAN+rVV10's value. RPBE, without dispersion, has the same sign as r²SCAN+rVV10."}, {"quantity": "rise from that state", "definition": "The energy of the leaving gas and the surface after the step, less that state's. It is the leaving molecule's desorption (with any later settling of the surface), after the exchange, from the most strongly bound state that a separate search found. It matters only if the molecule reaches that state. The other values count from the path's own states.", "eV": {"r²SCAN+rVV10": 1.81, "HSE06-D3(BJ)": 1.58, "rev-vdW-DF2": 1.36, "RPBE": 0.2, "ωB97M-V": 1.74}, "agreement": "The slab's 4 methods with dispersion span 0.45 eV, or 25% of r²SCAN+rVV10's value."}], "notes": ["The bond Sn145–F139 is already made at the path's start, so the reagent is chemically bound there, and any barrier to that bond's forming is unknown.", "DFT also converged a saddle of a proposed path, at -1.07 eV from the reactants apart, which isn't on the path that is given.", "The first search's path had its top at -1.13 eV from the reactants apart in r²SCAN+rVV10, and a saddle at which none of the step's bonds was clearly changing. So the search was repeated from another seed. This record gives the second path. The first's reaction energy is -0.34 eV."], "states": {"about": "All of these are r²SCAN+rVV10's, unless a key names another method. An atom's number is its place in the cell, and a bonded neighbour is any atom within about 1.3 times the sum of the covalent radii, which at a saddle can be a mere contact. Energies count from the surface before the step, with any arriving gas far away. A slab's gap and edges are those of the whole thin slab at its k-points, surface states and underside included, so they aren't the material's own. Where a molecule has no bound empty level, its LUMO is a state of its box. The dipole is the whole cell's, and is positive where its positive end is on top.", "in_order": [{"state": "the surface before the step", "is": "a minimum", "lengths_Å": {"F139–Zn131": 1.92}, "bonded_neighbours_Å": {"Zn131": "F139 1.92, F144 1.94, F122 2.08, F107 2.23, O117 2.01", "F139": "Zn131 1.92, Zn136 1.95"}, "bader_charges_e": {"Zn131": 1.46, "F139": -0.74}, "gap_eV": {"r²SCAN+rVV10": 1.79, "HSE06-D3(BJ)": 3.08}, "band_edges_from_the_vacuum_eV": {"r²SCAN+rVV10": {"highest_filled": -7.93, "lowest_empty": -6.14}, "HSE06-D3(BJ)": {"highest_filled": -8.88, "lowest_empty": -5.8}}, "dipole_e_Å": -0.04}, {"state": "the arriving gas", "is": "a molecule of SnCl₂", "lengths_Å": {"Sn145–Cl147": 2.37}, "bonded_neighbours_Å": {"Sn145": "Cl147 2.37, Cl146 2.37", "Cl147": "Sn145 2.37"}, "bader_charges_e": {"Sn145": 1.21, "Cl147": -0.6}, "homo_lumo_gap_eV": {"r²SCAN+rVV10": 3.53, "HSE06-D3(BJ)": 4.16}}, {"state": "the path's start", "is": "a minimum", "energy_eV": -1.49, "lengths_Å": {"Cl147–Zn131": 2.49, "Sn145–F139": 2.11, "Sn145–Cl147": 2.7, "F139–Zn131": 2.11}, "bonded_neighbours_Å": {"Zn131": "F144 1.97, F122 2.08, F139 2.11, F107 2.15, O117 2.00, Cl147 2.49", "F139": "Zn131 2.11, Sn145 2.11", "Sn145": "F139 2.11, Cl146 2.40, Cl147 2.70", "Cl147": "Zn136 2.37, Zn131 2.49, Sn145 2.70"}, "bader_charges_e": {"Zn131": 1.43, "F139": -0.79, "Sn145": 1.38, "Cl147": -0.6, "sum over the atoms from the gas": 0.18}, "gap_eV": {"r²SCAN+rVV10": 1.78, "HSE06-D3(BJ)": 2.89}, "dipole_e_Å": 0.47, "other_bonds_since_the_reactants": "Zn136–Cl147 formed, and Zn136–F139 parted"}, {"state": "the path's end", "is": "a minimum", "energy_eV": -1.94, "lengths_Å": {"Cl147–Zn131": 2.28, "Sn145–F139": 2.09, "Sn145–Cl147": 4.44, "F139–Zn131": 2.18}, "bonded_neighbours_Å": {"Zn131": "F144 1.95, F139 2.18, F122 2.19, O117 2.03, Cl147 2.28", "F139": "Sn145 2.09, Zn131 2.18, Zn113 2.20", "Sn145": "F139 2.09, F143 2.20, Cl146 2.38", "Cl147": "Zn136 2.26, Zn131 2.28"}, "bader_charges_e": {"Zn131": 1.4, "F139": -0.79, "Sn145": 1.43, "Cl147": -0.57}, "gap_eV": {"r²SCAN+rVV10": 1.74, "HSE06-D3(BJ)": 2.53}, "dipole_e_Å": 0.17, "other_bonds_since_the_reactants": "Zn113–F139, Zn136–Cl147 and F143–Sn145 formed, and Zn136–F139 parted"}, {"state": "the surface after the step", "is": "a minimum", "lengths_Å": {"Cl147–Zn131": 2.27}, "bonded_neighbours_Å": {"Zn131": "F144 1.94, F122 2.07, F107 2.27, O117 1.99, Cl147 2.27", "Cl147": "Zn131 2.27, Zn136 2.29"}, "bader_charges_e": {"Zn131": 1.38, "Cl147": -0.56}, "gap_eV": {"r²SCAN+rVV10": 1.78, "HSE06-D3(BJ)": 3.06}, "band_edges_from_the_vacuum_eV": {"r²SCAN+rVV10": {"highest_filled": -7.92, "lowest_empty": -6.14}, "HSE06-D3(BJ)": {"highest_filled": -8.87, "lowest_empty": -5.81}}, "dipole_e_Å": -0.05, "other_bonds_since_the_reactants": "Zn136–Cl147 formed"}, {"state": "the leaving gas", "is": "a molecule of SnClF", "lengths_Å": {"Sn145–F139": 1.94}, "bonded_neighbours_Å": {"F139": "Sn145 1.94", "Sn145": "F139 1.94, Cl146 2.36"}, "bader_charges_e": {"F139": -0.73, "Sn145": 1.34}, "homo_lumo_gap_eV": {"r²SCAN+rVV10": 3.92, "HSE06-D3(BJ)": 4.6}}]}, "structures": {"about": "Positions in Å of the reacting groups and the atoms that hold them, with the vacuum along +z. The minima and saddles are r²SCAN+rVV10's. The slab is periodic in its plane, so two bonded atoms may be printed a cell apart.", "the path's start": "F107 -1.05 4.60 16.02; Zn113 -0.98 8.27 16.15; O117 0.58 7.15 16.24; F122 1.85 4.50 16.87; Zn131 0.20 5.60 17.46; Zn136 -1.48 2.26 17.69; F139 -1.71 6.25 18.07; F143 -3.29 9.27 18.77; F144 0.98 6.74 18.86; Sn145 -1.79 5.98 20.17; Cl146 -3.89 4.82 20.14; Cl147 -0.47 3.87 19.11", "the path's end": "F107 -1.07 4.81 15.87; Zn113 -0.92 8.27 16.30; O117 0.71 7.20 16.30; F122 1.82 4.51 16.89; Zn131 0.20 5.77 17.65; Zn136 -1.44 2.35 17.71; F139 -1.05 7.42 18.33; F143 -3.10 9.40 18.76; F144 1.44 6.61 18.90; Sn145 -1.50 8.57 20.02; Cl146 -3.08 6.92 20.69; Cl147 -1.17 4.32 18.76", "the deeper bound state": "O117 0.66 7.15 16.25; F122 1.96 4.53 16.83; O127 -4.36 4.54 17.05; Zn130 -3.00 0.42 17.80; Zn131 0.51 5.81 17.65; Zn136 -0.62 2.48 18.39; F139 -2.31 3.47 18.12; F142 -6.49 4.21 18.69; F144 1.12 7.26 18.82; Sn145 -4.06 4.14 19.18; Cl146 0.21 4.37 19.35; Cl147 -4.68 1.70 19.10"}, "notes_on_the_results": {"doubts": ["Off the path, the search met a minimum at -2.07 eV in r²SCAN+rVV10, in which bonds have already changed (O128–Sn145, Zn130–Cl146, Zn136–Cl146 and F140–Sn145 formed, and Sn145–Cl146 parted). So there may be an easier way, and no value counts from it."]}, "run_times": ["search for a molecule's low forms with the learned potential OrbMol-v2, 2 runs (3 atoms): 13 to 14 s each on 8 vCPUs (AMD EPYC, Intel Xeon).", "search for the step's paths with the learned potential PET-MAD and D3(BJ), 2 runs (147 atoms): 4,489 to 6,568 s each on 16 vCPUs (AMD EPYC).", "r²SCAN+rVV10 relaxation, with the learned potential PET-MAD choosing the steps, 17 runs (144 to 147 atoms): 44 to 270 s each on 16 vCPUs (AMD EPYC, Intel Xeon).", "r²SCAN+rVV10 single point, with a search for lower electronic states, 22 runs (144 to 147 atoms): 71 to 226 s each on 16 vCPUs (AMD EPYC, AMD EPYC 9755, Intel Xeon, Intel Xeon 6975P-C).", "r²SCAN+rVV10 relaxation of a molecule in the DFT code, with the learned potential PET-MAD choosing the steps, 4 runs (3 atoms): 20 to 28 s each on 8 vCPUs (Intel Xeon).", "r²SCAN+rVV10 single point of a molecule in the DFT code, with a search for lower electronic states, 6 runs (3 atoms): 23 to 156 s each on 8 vCPUs (AMD EPYC, AMD EPYC 9755, Intel Xeon).", "r²SCAN+rVV10 search for saddles and their ends in the DFT code, with the learned potential PET-MAD choosing the steps, 2 runs (147 atoms): 2,451 to 7,018 s each on 16 vCPUs (Intel Xeon).", "rev-vdW-DF2 single point of a molecule in the DFT code, with a search for lower electronic states, 4 runs (3 atoms): 13 to 44 s each on 8 vCPUs (AMD EPYC, Intel Xeon).", "RPBE single point of a molecule in the DFT code, with a search for lower electronic states, 4 runs (3 atoms): 10 to 35 s each on 8 vCPUs (AMD EPYC, Intel Xeon).", "HSE06-D3(BJ) single point of a molecule in the DFT code, with a search for lower electronic states, 4 runs (3 atoms): 14 to 65 s each on 8 vCPUs (AMD EPYC, Intel Xeon).", "ωB97M-V single point of a molecule in the DFT code, with a search for lower electronic states, 4 runs (3 atoms): 40 to 164 s each on 8 vCPUs (AMD EPYC, Intel Xeon).", "rev-vdW-DF2 single point, with a search for lower electronic states, 5 runs (144 to 147 atoms): 48 to 108 s each on 16 vCPUs (AMD EPYC).", "RPBE single point, with a search for lower electronic states, 5 runs (144 to 147 atoms): 33 to 101 s each on 16 vCPUs (AMD EPYC, Intel Xeon).", "HSE06-D3(BJ) single point, with a search for lower electronic states, 4 runs (144 to 147 atoms): 15 to 20 s each on one H100.", "ωB97M-V single point, with a search for lower electronic states, 3 runs (144 to 147 atoms): 29 to 36 s each on one H100.", "rev-vdW-DF2 single points on 4 structures in the DFT code, with a search for lower electronic states (147 atoms): 331 s on 16 vCPUs (AMD EPYC).", "RPBE single points on 4 structures in the DFT code, with a search for lower electronic states (147 atoms): 184 s on 16 vCPUs (AMD EPYC).", "HSE06-D3(BJ) single points on 4 structures in the DFT code, with a search for lower electronic states (147 atoms): 79 s on one H100.", "ωB97M-V single points on 4 structures in the DFT code, with a search for lower electronic states (147 atoms): 124 s on one H100.", "r²SCAN+rVV10 force constants by finite differences in the DFT code, 10 runs (144 to 147 atoms): 522 to 1,753 s each on 16 vCPUs (AMD EPYC, Intel Xeon).", "r²SCAN+rVV10 force constants by finite differences in the DFT code, 2 runs (3 atoms): 37 to 59 s each on 8 vCPUs (AMD EPYC).", "rev-vdW-DF2 single points on 3 structures in the DFT code, with a search for lower electronic states (147 atoms): 413 s on 16 vCPUs (Intel Xeon).", "RPBE single points on 3 structures in the DFT code, with a search for lower electronic states (147 atoms): 494 s on 16 vCPUs (Intel Xeon).", "HSE06-D3(BJ) single points on 3 structures in the DFT code, with a search for lower electronic states (147 atoms): 62 s on one H100.", "ωB97M-V single points on 3 structures in the DFT code, with a search for lower electronic states (147 atoms): 99 s on one H100.", "search for bound states with the learned potential PET-MAD and D3(BJ) (147 atoms): 246 s on 16 vCPUs (AMD EPYC).", "HSE06-D3(BJ) single point, with a search for lower electronic states (144 atoms): 15 s on one H200.", "ωB97M-V single point, with a search for lower electronic states, 2 runs (144 atoms): 29 to 31 s each on one H200.", "search for low forms with the learned potential PET-MAD and D3(BJ) (144 atoms): 975 s on 16 vCPUs (AMD EPYC).", "r²SCAN+rVV10 relaxation of a molecule in the DFT code, with the learned potential OrbMol-v2 choosing the steps, 2 runs (3 atoms): 22 to 31 s each on 16 vCPUs (Intel Xeon)."]}